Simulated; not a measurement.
{"formula": "Hf3Zr3MnSb2", "space_group": "P-62m", "property": "Bader charges", "method": {"name": "r²SCAN, with Bader's analysis of the density", "program": "our DFT code", "known_error": "In our tests on over 100 crystals, our DFT code's and VASP's mean charges of an element differed by 0.01 e in the median, and by about 0.3 e at most, in perchlorates, where our DFT code's match a calculation with all the electrons."}, "notes": ["A Bader charge is not an oxidation state: in a salt it's usually smaller, and in an alloy it also counts how the atoms share the space.", "Our own script averages the atoms' charges, and gives any maximum of the density on a bond between two like atoms of a non-metal or metalloid to those atoms.", "Electrons between the atoms, as in an electride, count as an atom's unless the density has a maximum there.", "The values leave out spin–orbit coupling.", "The remaining notes are on the crystal's structure and ground state.", "r²SCAN can give a metal moments that are too large, or that the real one lacks, and can choose the wrong order."], "structure": {"cell": {"a": 7.686, "c": 3.763}, "sites": [["Hf", "3f", 0.2396, 0, 0], ["Zr", "3g", 0.5997, 0, 0.5], ["Mn", "1b", 0, 0, 0.5], ["Sb", "2c", "1/3", "2/3", 0]], "relaxed_in": "r²SCAN", "starting_structure": "a calculated one from the Open Quantum Materials Database"}, "values": {"mean_charges_e": {"Hf": 0.81, "Zr": 1.09, "Mn": -2.03, "Sb": -1.85}, "mean_basin_volumes_Å3": {"Hf": 18.5, "Zr": 17.6, "Mn": 22.6, "Sb": 30.8}}, "ground_state": {"method": "r²SCAN", "program": "our DFT code", "energy_above_hull_meV_per_atom": 0, "magnetic_order": "antiferromagnetic"}, "run_times": {"this_property": ["Our DFT code, r²SCAN single point with Bader charges (18 atoms, 312 k-points, spin-polarised): 3.6 min on 16 vCPUs (AMD EPYC)."]}}